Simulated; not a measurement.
{"material": "amorphous Ge₁₆Se₅₇S₂₇", "family": "infrared chalcogenide glasses", "design": {"base": "Se", "second": "S", "second_percent": 27, "third": "Ge", "third_percent": 16, "fourth": null, "fourth_percent": 0}, "nominal_atomic_percent": {"Ge": 16.0, "S": 27.0, "Se": 57.0}, "method": "A learned potential (a NEP) cooled 6 melts of about 100 atoms (starting temperature 1200 K) at 0.7 K/ps, under 0.3 GPa, and another, PET-MAD, annealed them. r²SCAN+rVV10 then relaxed each glass's atoms and volume at 0 K. The melts were cooled under a load, which was chosen to bring six trial glasses near their measured densities. So fast a quench leaves more disorder than a real glass has, and the composition may really crystallise or unmix. VASP then calculated the cells in r²SCAN+rVV10 at one k-point, without spin. A cell counts as relaxed if no force is over 0.15 eV/Å. A learned potential proposes how the ions follow a strain or a field, and directions in which it slides are pinned. That can leave one cell's modulus a fifth too high. The moduli are Voigt's averages, an upper bound. Neighbours are counted within 0.4 Å of the sum of their covalent radii but not across four-membered rings, and their means are over the atoms. The mean bond length averages each kind of bond's median. The formation energy is from the elements' crystals and molecules, whose runs had their own cutoff and k-meshes, with no correction. The electrons' responses are plain r²SCAN's. The spectrum is of independent electrons on a finer mesh, with the empty bands raised by HSE06's shift. Tauc's line is fitted where α is 100,000 to 400,000 per cm. The index is at 1550 nm, from that spectrum alone. The index leaves out the defects' absorption, below the Tauc gap or under 0.25 eV in r²SCAN. A nearly gapless cell's index can be a fifth from the others'.", "check_against_measurements": {"summary": "Against measurements on chalcogenide films and glasses, this method's mean error, and its root-mean-square error in a change, were: density 3% low and 4% (32 cases, and 1 with no value); Young's modulus 14% low and 20% (32 cases); index 7% high and 11% (18 cases); dielectric constant κ 4% high and 24% (8 cases, and 2 with no value); Tauc gap 22% low and 29% (27 cases). Over amorphous materials of all sorts, they were 1% high and 2% for 50 bond lengths, and 1% high and 13% for 53 coordination numbers. Between like materials the Tauc gap did no better than predicting no change. There were too few cases to judge dielectric constant κ. No formation energy or thermal conductivity was compared.", "properties": {"density": {"bar": "met", "least_change_taken_as_resolved": "10%"}, "Young's modulus": {"bar": "missed, with an error in a change of 20%, against a bar of 13% and 44% for predicting no change", "least_change_taken_as_resolved": "22%"}, "refractive index": {"bar": "missed, with an error in a change of 11%, against a bar of 3.5% and 22% for predicting no change", "least_change_taken_as_resolved": "13%"}, "mean bond length": {"bar": "missed, with an error in a change of 2.7% among films, against a bar of 2% and 22% for predicting no change", "least_change_taken_as_resolved": "4%"}, "mean coordination number": {"bar": "missed, with an error in a change of 13% (15% among films), against a bar of 10% and 69% for predicting no change", "least_change_taken_as_resolved": "17%"}}, "failed": {"Tauc gap, between like materials": "an error in a change of 29%, against a bar of 9% and 24% for predicting no change"}}, "remarks": ["Tauc's line is fitted to the cells' mean r²SCAN spectrum of independent electrons, raised by that much, where α is 100,000 to 400,000 cm⁻¹."], "density_g_per_cm3": {"mean": 3.629, "standard_error": 0.018, "cells": 6}, "youngs_modulus_gpa": {"mean": 12.195, "standard_error": 0.48, "cells": 6}, "refractive_index": {"mean": 2.355, "standard_error": 0.013, "cells": 4}, "static_dielectric_constant": {"mean": 6.891, "standard_error": 0.135, "cells": 4}, "tauc_gap_ev": {"mean": 1.843, "standard_error": 0.024, "cells": 4}, "mean_coordination": {"mean": 2.32, "standard_error": 0.0, "cells": 6}, "mean_bond_length_angstrom": {"mean": 2.304, "standard_error": 0.001, "cells": 6}, "formation_energy_ev_per_atom": {"mean": -0.068, "standard_error": 0.001, "cells": 6}, "reuss_lower_bound_on_youngs_modulus_gpa": 9.468, "neighbours": {"Ge": {"S": {"number": 1.771, "median_distance_angstrom": 2.244}, "Se": {"number": 2.229, "median_distance_angstrom": 2.382}}, "S": {"Ge": {"number": 1.049, "median_distance_angstrom": 2.244}, "S": {"number": 0.296, "median_distance_angstrom": 2.043}, "Se": {"number": 0.654, "median_distance_angstrom": 2.212}}, "Se": {"Ge": {"number": 0.626, "median_distance_angstrom": 2.382}, "S": {"number": 0.31, "median_distance_angstrom": 2.212}, "Se": {"number": 1.064, "median_distance_angstrom": 2.356}}}, "spectrum": {"note": "Near and below the gap it includes the defect states that so fast a quench leaves.", "photon_energy_ev": [0.8, 1.3, 1.8, 2.3, 2.8, 3.3, 3.8, 4.3, 4.8], "epsilon_2": [0.0, 0.0, 0.002, 0.523, 2.763, 4.496, 5.688, 5.806, 5.351]}, "notes_on_the_results": {"remarks": ["HSE06's highest filled and lowest empty levels at Γ, which may be a defect's, lie 2.06, 2.20, 2.00, 2.20 eV apart in the cells. It puts the six levels on each side of the gap 0.68 eV further apart, on average, than r²SCAN does.", "The cells' own indices are 2.319, 2.361, 2.360, 2.382, and those cells' mean density is 3.643 g/cm³."]}, "run_times": ["melt and quench on a learned NEP in LAMMPS, and an anneal on PET-MAD-S 1.6, 6 runs (100 atoms): 920 to 1,473 s each on 4 vCPUs (AMD EPYC, Intel Xeon).", "r²SCAN+rVV10 relaxation in VASP, 6 runs (100 atoms): 378 to 858 s each on 16 vCPUs (AMD EPYC, Intel Xeon).", "r²SCAN response to a field in VASP, 4 runs (100 atoms): 1,060 to 3,981 s each on 16 vCPUs (AMD EPYC, Intel Xeon).", "r²SCAN+rVV10 force constants in VASP, 4 runs (100 atoms): 599 to 1,045 s each on 16 vCPUs (AMD EPYC, Intel Xeon).", "r²SCAN+rVV10 elastic constants in VASP, 6 runs (100 atoms): 863 to 1,765 s each on 16 vCPUs (AMD EPYC, Intel Xeon).", "HSE06 levels in VASP, 4 runs (100 atoms): 196 to 290 s each on 16 vCPUs (AMD EPYC).", "r²SCAN optical spectrum in VASP, 4 runs (100 atoms): 546 to 832 s each on 16 vCPUs (AMD EPYC, Intel Xeon)."]}